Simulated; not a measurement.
{"formula": "AlUTiO6", "space_group": "P-31c", "property": "refractive index and optical absorption", "method": {"name": "r²SCAN+U by independent particles, moved to HSE06's gap, without excitons, local fields, phonons or spin–orbit coupling", "program": "dft", "known_error": "We have no test on magnets, and in our tests on 54 other crystals with direct gaps over 1.2 eV, it missed the refractive index measured below the gap by 3% on average."}, "notes": ["In a magnet one shift for all transitions is crude, and those within an ion's own shell, which colour many such crystals, are missing. With uranium, spin–orbit coupling could lower the edge by anything from almost nothing to about 1.2 eV, and no value from this spectrum is corrected for that. If p, d or f levels of uranium form a band edge, spin–orbit coupling mixes them, which can brighten a weak or forbidden transition, though not one that parity forbids, and can shrink the spread between polarisations. r²SCAN+U misplaces the f levels of uranium, so the transitions from or to them are unreliable.", "Spin–orbit coupling, which is left out, splits a partly filled f shell, and may change the gap and this spectrum markedly.", "The onsets share the error of HSE06's gap. We have no test on such magnets, and in our tests on four magnetic dioxides of actinides HSE06 missed the measured gap by 0.3 eV on average.", "The remaining notes are on the crystal's structure and ground state.", "The ground state's moments on uranium are the spins alone, without the orbital moments that spin–orbit coupling brings. The real moments on uranium, and their order, may be quite different, or they may vanish.", "In our tests on UO₂, CeO₂ and CeF₃, the gap in r²SCAN+U was about 1 to 3 eV too narrow (against the measured gaps in Chen and Kaltsoyannis, J. Phys. Chem. C 126, 11426, 2022; Lukens et al., Chemical Science, 2023; and Itoh et al., Journal of Luminescence, 2009).", "With spin–orbit coupling a gap in r²SCAN+U is usually too narrow, so it needn't be nearer the real one than the gap without.", "r²SCAN+U can choose the wrong magnetic order, or give one to a crystal that really has none."], "caution": "Some of these results are doubtful; see the notes after them.", "structure": {"cell": {"a": 4.978, "c": 9.406}, "sites": [["Al", "2c", "1/3", "2/3", 0.25], ["U", "2b", 0, 0, 0], ["Ti", "2d", "2/3", "1/3", 0.25], ["O", "12i", 0.0081, 0.356, 0.1378]], "relaxed_in": "r²SCAN+U (U = 1 eV on uranium and 1.4 eV on Ti)", "starting_structure": "a calculated one from the Alexandria database"}, "values": {"refractive_index_at_long_wavelengths": 2.17, "electronic_permittivity": 4.69, "refractive_index_at_589_nm": 2.23, "birefringence_at_long_wavelengths": 0.003, "birefringence_at_589_nm": 0.007, "abbe_number": 25, "onset_of_direct_absorption_at_1_per_μm_eV": 4.49, "onset_above_band_gap_eV": 0.94, "onset_of_direct_absorption_at_10_per_μm_eV": 4.87, "direct_absorption_at_589_nm_per_μm": 0, "efficiency_of_an_ideal_solar_cell_0.5_μm_thick_by_direct_absorption_percent": 0.1}, "ground_state": {"method": "r²SCAN+U", "program": "dft", "energy_above_hull_meV_per_atom": 5, "magnetic_order": "antiferromagnetic"}, "notes_on_the_results": {"notes": ["Every transition is moved up by 1.30 eV, which makes the least direct gap 3.65 eV, as in HSE06. The band gap in HSE06 is 3.55 eV, and without phonons nothing is absorbed between the two.", "The transition across r²SCAN+U's least direct gap, at M, is forbidden or nearly so: its Kane energy 2|p|²/m is under 0.01 eV. The first transition at that point whose mean Kane energy is 1 eV or more lies 2.85 eV higher.", "Direct absorption that is under 1 per μm, but can still matter in a thick piece, begins at the least direct gap of 3.65 eV.", "Some polarisation reaches 1 per μm at 4.04 eV, but from 4.07 to 4.46 eV none does, and only at 4.51 eV do they all. By axis, it is first reached at 4.04 eV across c and 4.51 eV along c. In between, the strongest absorption falls back to 0.42 per μm, at 4.24 eV.", "Up to 11 eV, the mean ε₂, smoothed by 0.1 eV, has peaks of 6.9 at 6.2 eV and 4.7 at 8.7 eV.", "A weaker band lies below the main absorption, and the onset at 1 per μm may be either's."]}, "run_times": {"this_property": ["HSE06 single point with band energies, 2 runs (18 atoms, 48 k-points, bands at 2 k-points, spin-polarised): 1.8 to 2.6 min each on 16 vCPUs (Intel Xeon).", "PBEsol+U single point, 2 runs (18 atoms, 18 k-points, spin-polarised): 11 to 15 s each on 4 vCPUs (Intel Xeon).", "PBEsol+U search for the lowest filling of the orbitals (18 atoms, 18 k-points, spin-polarised, light settings): 67 s on 4 vCPUs (Intel Xeon).", "r²SCAN+U single point with independent-particle optics, 2 runs (18 atoms, 256 k-points, spin-polarised): 38 s (1 k-point for the optics, 59 empty bands) and 13 min (82 empty bands, k·p interpolation between the k-points) on 16 vCPUs (Intel Xeon).", "Together these used 4.9 vCPU-hours."]}}